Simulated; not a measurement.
{"formula": "Rb3K2InCl6", "space_group": "C2/m", "property": "refractive index and optical absorption", "method": {"name": "r²SCAN+rVV10 by independent particles, moved to HSE06's gap, without excitons, local fields, phonons or spin–orbit coupling", "program": "dft", "known_error": "In our tests on 54 crystals with direct gaps over 1.2 eV, it missed the refractive index measured below the gap by 3% on average, while Abbe numbers were about a quarter too high, and absorption near the edge was often only half the measured."}, "notes": ["The onsets rest on HSE06's gap, which is too narrow in such halides, and leave out excitons, which lower a real edge and so take back part of that error. In our tests on five, that gap lay from 1.5 eV under the measured edge of absorption to 0.3 above it.", "Coordinates of k are in the reciprocal axes of the conventional cell.", "The remaining notes are on the crystal's structure and ground state.", "The gap of a halide in r²SCAN+rVV10 is typically 25 to 35% too narrow, by our tests."], "structure": {"cell": {"a": 19.704, "b": 4.529, "c": 9.066, "beta": 102.84}, "sites": [["Rb", "2a", 0, 0, 0], ["Rb", "4i", 0.3355, 0, 0.6645], ["K", "4i", 0.3323, 0, 0.1643], ["In", "2c", 0, 0, 0.5], ["Cl", "4i", 0.166, 0, 0.5947], ["Cl", "4i", 0.1692, 0, 0.078], ["Cl", "4i", 0.4952, 0, 0.2517]], "relaxed_in": "r²SCAN+rVV10", "starting_structure": "a calculated one from the Alexandria database"}, "values": {"refractive_index_at_long_wavelengths": 1.66, "electronic_permittivity": 2.76, "refractive_index_at_589_nm": 1.7, "birefringence_at_long_wavelengths": 0.003, "birefringence_at_589_nm": 0.002, "abbe_number": 26, "onset_of_direct_absorption_at_1_per_μm_eV": 4.38, "onset_above_band_gap_eV": 0.13, "onset_of_direct_absorption_at_10_per_μm_eV": 4.73, "direct_absorption_at_589_nm_per_μm": 0, "efficiency_of_an_ideal_solar_cell_0.5_μm_thick_by_direct_absorption_percent": 0.0}, "ground_state": {"method": "r²SCAN+rVV10", "program": "dft", "energy_above_hull_meV_per_atom": 39, "magnetic_order": "none"}, "notes_on_the_results": {"notes": ["Every transition is moved up by 0.61 eV, which makes the least direct gap 4.37 eV, as in HSE06. The band gap in HSE06 is 4.25 eV, and without phonons nothing is absorbed between the two.", "The transition across r²SCAN+rVV10's least direct gap, at the zone-boundary point k = (1, 0, −0.5), is allowed: its Kane energy 2|p|²/m is 1.40 eV, as a mean over polarisations.", "Some polarisation reaches 1 per μm at 4.37 eV, and at 4.70 eV all of them do, a spread of 0.33 eV. The first polarisation lies at 16° from c and the last at 37° from a, 83° apart.", "Up to 11 eV, the mean ε₂, smoothed by 0.1 eV, has peaks of 2.4 at 5.1 eV, 3.0 at 6.9 eV and 2.6 at 9.1 eV."]}, "run_times": {"this_property": ["HSE06 single point with band energies (12 atoms, 15 k-points, bands at 8 k-points): 9 s on 16 vCPUs (AMD EPYC).", "r²SCAN+rVV10 single point with independent-particle optics (12 atoms, 36 k-points, 119 bands, k·p interpolation between the k-points): 54 s on 4 vCPUs (Intel Xeon).", "r²SCAN+rVV10 single point with independent-particle optics (12 atoms, 36 k-points, 1 k-point for the optics, 33 empty bands): 39 s on 4 vCPUs (Intel Xeon).", "Together these used 8.6 vCPU-minutes."]}}